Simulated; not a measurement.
{"formula": "Cs2SrYbAs2", "space_group": "P-4m2", "property": "relaxed structure and formation energy", "method": {"name": "r²SCAN+rVV10", "program": "our DFT code"}, "notes": ["A learned potential took the relaxation's first steps, and DFT finished it. No distortion of lower symmetry was looked for, except any that an order of spins or orbitals brings, so the crystal may be unstable against one.", "The hull is built from a list of measured and predicted phases of these elements, in the same method. Most of those were relaxed by a learned potential and then loosely by DFT, which in a few left the potential's cell as it was.", "The formation energy is relative to bcc Cs, fcc Sr (ferromagnetic in r²SCAN+rVV10, unlike the real metal; the moments lower that metal by about 8 meV per Sr atom), fcc Yb and grey As.", "Our list of phases has no other structure of this formula, so none was compared.", "r²SCAN binds trivalent Yb too weakly, by about 0.6 eV for each Yb atom beyond its usual error, and divalent YbCl₂ by 0.4, in our tests against measurement."], "caution": "Some of these results are doubtful; see the notes after them.", "structure": {"cell": {"a": 5.261, "c": 8.246}, "sites": [["Cs", "2g", 0, 0.5, 0.3763], ["Sr", "1a", 0, 0, 0], ["Yb", "1b", 0.5, 0.5, 0], ["As", "2g", 0, 0.5, 0.8178]], "relaxed_in": "r²SCAN+rVV10", "before_relaxation": {"source": "a calculated one from the Open Quantum Materials Database", "space_group": "P-4m2", "cell": {"a": 5.343, "c": 8.305}, "sites": [["Cs", "2g", 0, 0.5, 0.3755], ["Sr", "1a", 0, 0, 0], ["Yb", "1b", 0.5, 0.5, 0], ["As", "2g", 0, 0.5, 0.8176]]}}, "values": {"formation_energy_eV_per_atom": -1.006, "energy_above_hull_meV_per_atom": 30, "cohesive_energy_eV_per_atom": 2.98, "band_gap_eV": 0.07, "gap_is_direct": false, "least_direct_gap_eV": 0.09, "density_g_per_cm3": 4.92, "volume_Å3_per_atom": 38.03, "magnetic_order": "none", "formation_energy_with_spin_orbit_eV_per_atom": -0.995, "band_gap_with_spin_orbit_eV": 0.0, "states_at_fermi_level_with_spin_orbit_per_eV_per_atom": null, "dimensions_of_bonding": 3, "is_polar": false, "nearest_neighbours_Å": {"Sr–As": 3.03, "Yb–As": 3.03, "Cs–As": 3.64}, "neighbours": {"Cs": "5 As (1 at 3.64 and 4 at 4.05 Å), 2 Sr at 4.07 Å and 2 Yb at 4.07 Å [1 more As at 4.61 Å]", "Sr": "4 As at 3.03 Å and 4 Yb at 3.72 Å [SrAs₄ tetrahedron, angles 104 to 121°]", "Yb": "4 As at 3.03 Å and 4 Sr at 3.72 Å [YbAs₄ tetrahedron, angles 104 to 121°]", "As": "2 Sr at 3.03 Å, 2 Yb at 3.03 Å and 5 Cs (1 at 3.64 and 4 at 4.05 Å)"}, "lowest_mixture_of_other_formulas": [{"formula": "CsSrAs", "space_group": "P4/nmm", "share_of_atoms": 0.5, "formation_energy_eV_per_atom": -1.02, "structure_is_from": "OQMD"}, {"formula": "Yb4As3", "space_group": "I-43d", "share_of_atoms": 0.292, "formation_energy_eV_per_atom": -1.538, "structure_is_from": "the Materials Project"}, {"formula": "Cs3As", "space_group": "P6_3cm", "share_of_atoms": 0.167, "formation_energy_eV_per_atom": -0.464, "structure_is_from": "the Materials Project"}, {"formula": "Cs", "share_of_atoms": 0.042}], "energy_above_that_mixture_meV_per_atom": 30}, "notes_on_the_results": {"notes": ["The values with spin–orbit coupling rest on a further run, with no atom moved. All the others leave it out. In our tests on six compounds, our DFT code and VASP differed by 0.01 eV per atom on average in the coupling's effect on the formation energy. The states vary steeply with energy near the Fermi level, so their average can be far from the density at that level itself.", "With a gap as narrow as this crystal's, r²SCAN+rVV10 can put the wrong valley lowest, as it does in Ge.", "Through its 4 As, Sr shares edges with 4 Yb, and corners with 4 Sr (Sr–As–Sr 121°). Through its 4 As, Yb shares edges with 4 Sr, and corners with 4 Yb (Yb–As–Yb 121°). That count leaves out Cs.", "No moments survive from a start with parallel spins.", "The band gap is indirect, from a point near k = (0.32, 0.32, 0.48) to Γ. The least direct gap lies at Γ. r²SCAN puts ytterbium's filled 4f states too high, so the real gap may be much wider than r²SCAN's. Here k is in the reciprocal axes of the conventional cell.", "With spin–orbit coupling it has no gap, as the valence and conduction bands touch."], "on_the_method": {"known_error": "On compounds with a large volume per atom in our tests, it missed measured formation enthalpies by 0.06 eV per atom and volumes by 1.7% on average. Its competing phases and elements may have used any of our builds. Put on one zero, their energies agreed within 0.13 meV per atom in nine of ten, but about one magnetic run in fifty ended in another state."}}, "run_times": {"relaxation_and_ground_state": ["The learned potential PET-MAD, first guess at the structure, which DFT may not use (6 atoms): 12 s on 4 vCPUs (AMD EPYC).", "Our DFT code, r²SCAN+rVV10 single point, 2 runs (6 atoms, spin-polarised): 43 s (150 k-points, light settings) and 71 s (36 k-points) on 4 vCPUs (Intel Xeon).", "Our DFT code, r²SCAN+rVV10 relaxation (6 atoms, 150 k-points, 6 steps): 44 s on 4 vCPUs (Intel Xeon).", "Our DFT code, r²SCAN+rVV10 relaxation (6 atoms, 384 k-points, 2 steps): 14 s on 16 vCPUs (Intel Xeon).", "Our DFT code, r²SCAN+rVV10 single point, 2 runs (6 atoms): 13 s (150 k-points, light settings) and 16 s (128 k-points) on 4 vCPUs (Intel Xeon).", "Our DFT code, r²SCAN+rVV10 single point with band energies (6 atoms, 192 k-points, bands at 124 k-points): 16 s on 16 vCPUs (Intel Xeon).", "Our DFT code, r²SCAN+rVV10 single point with band energies (6 atoms, 192 k-points, bands at 27 k-points): 25 s on 4 vCPUs (Intel Xeon).", "Our DFT code, r²SCAN+rVV10+SOC single point with band energies (6 atoms, 128 k-points, bands at 12 k-points): 26 s on 16 vCPUs (Intel Xeon).", "Our DFT code, r²SCAN+rVV10+SOC single point with density of states (6 atoms, 108 k-points, 864-point k-mesh for the density of states): 38 s on 16 vCPUs (Intel Xeon).", "Together these used 40 vCPU-minutes."]}}